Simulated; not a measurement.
{"formula": "Cd2ZnS3", "space_group": "Imm2", "property": "point defect", "of": {"defect": "In on Cd's site"}, "method": {"name": "r²SCAN supercell at one k-point, searched from several starting structures in PBEsol, corrected for its size, and set against HSE06's band edges", "program": "VASP 6.6.1, with our DFT code for the band edges and the permittivity, and pydefect 0.10.1 for the correction"}, "notes": ["Charges from +1 to −1 were calculated, in a supercell of 48 atoms whose images lie 9.9 Å apart. There, at one mean-value k-point, away from Γ, VASP relaxed twelve defect structures with PBEsol, and then, with r²SCAN, the best at each charge that the defect held. A relaxation stops, often at its first step in the second functional, once it is predicted to gain under 4 meV more in the first or 8 meV in the second, and that gain is counted. One that runs out of steps may have up to 50 meV left. The size correction (after Kumagai and Oba) uses a static permittivity of 8.9 to 9.2 by axis.", "Only the nearest neighbours are listed, so longer bonds may be left out.", "The remaining notes are on the crystal's structure and ground state.", "The gap in r²SCAN is typically 20 to 30% too narrow, by our tests."], "caution": "Some of these results are doubtful; see the notes after them.", "values": {"host_band_gap_eV": 2.37, "stable_charges": [1, 0], "transition_levels": [{"charges": "+1/0", "above_valence_band_eV": 2.34, "below_conduction_band_eV": 0.03, "kind": "shallow donor"}], "formation_energy_with_fermi_level_at_valence_band_top_eV": {"+1": -1.65, "0": 0.68}, "formation_energy_with_fermi_level_in_mid_gap_eV": -0.47, "growth_for_these_energies": {"favours_the_defect": "most", "chemical_potentials_from_elements_at_0_K_eV": {"In": 0.0, "Cd": -0.21}, "in_equilibrium_with": ["the phases into which the crystal would decompose, in its place", "solid CdS from the Materials Project", "solid InS from the Materials Project"]}}, "structure": {"cell": {"a": 4.013, "b": 12.119, "c": 5.743}, "sites": [["Cd", "4d", 0, 0.3368, 0], ["Zn", "2a", 0, 0, 0.0013], ["S", "2b", 0, 0.5, 0.7219], ["S", "4d", 0, 0.1578, 0.7689]], "relaxed_in": "r²SCAN", "starting_structure": "a calculated one from the Alexandria database"}, "ground_state": {"method": "r²SCAN", "program": "our DFT code", "energy_above_hull_meV_per_atom": 12, "magnetic_order": "none"}, "notes_on_the_results": {"notes": ["Aligned by the mean electrostatic potential, HSE06's valence-band top lies 0.40 eV below r²SCAN's, and its conduction-band bottom 0.20 eV above r²SCAN's, whose gap is 1.76 eV with the supercell's settings. Unless it is said below, a deep level stays put while those edges move, so its depth changes by that edge's shift.", "The level (+1/0) is shallow: no deeper state of its electron was found by a search that began in PBEsol, and a hydrogen-like model with a calculated band mass of 0.18 free-electron masses binds it by roughly 0.029 eV.", "At a charge of +1, it has 4 S at 2.49 Å, where Cd had 4 S at 2.54 Å.", "These energies put the crystal 12 meV per atom above its competing phases of other formulas, which is within the functional's error, so it is taken as level with them, which narrows the chemical potentials' range or fixes them.", "With the Fermi level at the valence-band top, the formation energy is 3.91 eV at a charge of −1. By these runs that charge is never stable, and in a larger cell the defect may not keep it.", "With the Fermi level less than 1.65 eV above the valence-band top its energy is below zero, so it would form until it had pushed the Fermi level back."], "on_the_method": {"known_error": "Twenty donors' levels were 0.15 eV from measured ones on average, but the seven deeper than 0.1 eV were 0.4 off and the worst 1.4; formation energies were 0.5 eV off for Schottky and Frenkel pairs, nearly all in halides, and a like calculation of neutral oxygen vacancies was 0.8 eV off."}}, "run_times": {"this_property": ["Our DFT code, r²SCAN single point (6 atoms, 64 k-points): 4 s on 4 vCPUs (Intel Xeon 6975P-C).", "Our DFT code, HSE06 single point (6 atoms, 72 k-points): 13 s on 16 vCPUs (AMD EPYC).", "Our DFT code, r²SCAN single point with band energies (6 atoms, 135 k-points, bands at 4 k-points): 7 s on 4 vCPUs (Intel Xeon 6975P-C).", "Our DFT code, r²SCAN DFPT Γ-point phonons, permittivity and Born charges with their ground state (6 atoms, 120 k-points, 540-point k-mesh for the density and further k-points of its own for the field's response): 2.2 min on 4 vCPUs (Intel Xeon 6975P-C).", "pydefect, finite-size charge corrections, 17 runs: 1 to 2 s each on 4 vCPUs (AMD EPYC), summing to 29 s.", "Its runs, timed or not, include those on the perfect crystal, and any on an element, but not those behind its hull of competing phases."]}}